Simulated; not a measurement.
{"formula": "YIr2Ga2", "space_group": "I4/mmm", "property": "orbital make-up of the electronic states", "method": {"name": "r²SCAN, with Löwdin's projections of the states", "program": "our DFT code", "known_error": "In our tests on 61 crystals, our DFT code and VASP agreed within 0.05 eV on a centre and 1 point on a share nine times in ten, but another choice of orbitals often changes a share by 10 to 60% of itself, and typically moves a centre by 0.1 eV, or by 0.3 for an early metal's d and 0.7 for a metal's p."}, "notes": ["Our DFT code projects the states on free atoms' orbitals, made orthogonal by Löwdin's method, and our own script averages over energy, so counts and shares are approximate.", "A shell's centre is the mean energy of the middle 80% of its filled states, over all its element's atoms, and its marks are the means around their 10% and 90% points. Its count includes its share of the bonds, so a formally empty shell has one too.", "Energies are from the Fermi level, and states are counted down to −12 eV, or −17 for Y 4d, Ga 4s and Ga 4p. A shell may have gaps between its marks, so its centre is a mean and needn't be a level. Weight in a distant band can pull a mark far out, and the centre too.", "Densities of states are of both spins, and are converged to about 5%, except beside narrow peaks and in dips. Those at the Fermi level are averaged over about 0.1 eV, so beside a steep edge they take in its tail.", "The rest of the states lies in shells that aren't named, such as most elements' outer s, or in no orbital, as between the atoms. Most metals' empty p shells aren't projected on, so their neighbours' counts and shares take in part of that weight.", "The d shell of Y is wide enough to take in part of the neighbours' states, so its weight in the filled states and at the Fermi level can be too high.", "These states are calculated without spin–orbit coupling, which would split Ir 5d."], "caution": "The crystal's structure or ground state is in some doubt; see the notes after the results.", "structure": {"cell": {"a": 4.228, "c": 9.908}, "sites": [["Y", "2a", 0, 0, 0], ["Ir", "4d", 0, 0.5, 0.25], ["Ga", "4e", 0, 0, 0.3755]], "relaxed_in": "r²SCAN", "starting_structure": "a calculated one from the Alexandria database"}, "values": {"filled_shells": {"Y 4d": {"electrons_per_atom": 1.8, "centre_eV": -2.76, "lower_mark_eV": -7.1, "upper_mark_eV": -0.3}, "Ir 5d": {"electrons_per_atom": 8.0, "centre_eV": -2.65, "lower_mark_eV": -4.9, "upper_mark_eV": -1.1}, "Ga 4s": {"electrons_per_atom": 1.1, "centre_eV": -7.42, "lower_mark_eV": -9.3, "upper_mark_eV": -2.9}, "Ga 4p": {"electrons_per_atom": 2.4, "centre_eV": -3.37, "lower_mark_eV": -6.7, "upper_mark_eV": -0.7}}, "states_at_the_fermi_level_per_eV_per_atom": 0.38, "mean_states_per_eV_per_atom_in_ranges_from_the_fermi_level": {"−1.5 to 0 eV": 0.69, "−0.3 to 0 eV": 0.51, "0 to 0.3 eV": 0.36, "0 to 1.5 eV": 0.36}, "shares_at_the_fermi_level_percent": {"Ir 5d": 33, "Y 4d": 27, "Ga 4p": 27, "Ga 4s": 4, "the rest": 8}, "states_at_the_fermi_level_per_eV_per_atom_of_its_element": {"Y 4d": 0.53, "Ir 5d": 0.32, "Ga 4s": 0.038, "Ga 4p": 0.26}}, "ground_state": {"method": "r²SCAN", "program": "our DFT code", "energy_above_hull_meV_per_atom": 16, "magnetic_order": "none"}, "notes_on_the_results": {"notes": ["Within 1.5 eV of the Fermi level the density of states, per eV and atom and averaged over about 0.1 eV, is highest (1.22) at −1.10 eV. Within 1.5 eV of the Fermi level it is lowest (0.28) at +0.80 eV.", "The remaining notes are on the crystal's structure and ground state.", "Another structure of this formula, one from OQMD in space group P4/nmm, lies 11 meV per atom below the crystal."]}, "run_times": {"this_property": ["Our DFT code, r²SCAN single point with density of states (5 atoms, 9×9×9 k-mesh, 17×17×17 k-mesh for the density of states): 36 s on 4 vCPUs (Intel Xeon)."]}}